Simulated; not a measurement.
{"material": "amorphous Ge₄₀Ga₂₅Se₃₅", "family": "infrared chalcogenide glasses", "design": {"base": "Se", "second": "Ge", "second_percent": 40, "third": "Ga", "third_percent": 25, "fourth": null, "fourth_percent": 0}, "nominal_atomic_percent": {"Ga": 25.0, "Ge": 40.0, "Se": 35.0}, "method": "One cell of this glass, which learned potentials quenched from the melt and DFT then relaxed. One cell's values scatter about the glass's. The melts were cooled under a load, which was chosen to bring six trial glasses near their measured densities. So fast a quench leaves more disorder than a real glass has, and the composition may really crystallise or unmix. VASP then calculated the cells in r²SCAN+rVV10 at one k-point, without spin. A cell counts as relaxed if no force is over 0.15 eV/Å. A learned potential proposes how the ions follow a strain or a field, and directions in which it slides are pinned. That can leave one cell's modulus a fifth too high. The moduli are Voigt's averages, an upper bound. Neighbours are counted within 0.4 Å of the sum of their covalent radii but not across four-membered rings, and their means are over the atoms. The mean bond length averages each kind of bond's median. The formation energy is from the elements' crystals and molecules, whose runs had their own cutoff and k-meshes, with no correction. The electrons' responses are plain r²SCAN's. The spectrum is of independent electrons on a finer mesh, with the empty bands raised by HSE06's shift. Tauc's line is fitted where α is 100,000 to 400,000 per cm. The index is at 1550 nm, from that spectrum alone. The index leaves out the defects' absorption, below the Tauc gap or under 0.25 eV in r²SCAN. A nearly gapless cell's index can be a fifth from the others'.", "check_against_measurements": {"summary": "Against measurements on chalcogenide films and glasses, this method's mean error, and its root-mean-square error in a change, were: density 3% low and 4% (32 cases, and 1 with no value); Young's modulus 14% low and 20% (32 cases); index 7% high and 11% (18 cases); dielectric constant κ 4% high and 24% (8 cases, and 2 with no value); Tauc gap 22% low and 29% (27 cases). Over amorphous materials of all sorts, they were 1% high and 2% for 50 bond lengths, and 1% high and 13% for 53 coordination numbers. Between like materials the Tauc gap did no better than predicting no change. There were too few cases to judge dielectric constant κ. No formation energy or thermal conductivity was compared.", "properties": {"density": {"bar": "met", "least_change_taken_as_resolved": "10%"}, "Young's modulus": {"bar": "missed, with an error in a change of 20%, against a bar of 13% and 44% for predicting no change", "least_change_taken_as_resolved": "22%"}, "refractive index": {"bar": "missed, with an error in a change of 11%, against a bar of 3.5% and 22% for predicting no change", "least_change_taken_as_resolved": "13%"}, "mean bond length": {"bar": "missed, with an error in a change of 2.7% among films, against a bar of 2% and 22% for predicting no change", "least_change_taken_as_resolved": "4%"}, "mean coordination number": {"bar": "missed, with an error in a change of 13% (15% among films), against a bar of 10% and 69% for predicting no change", "least_change_taken_as_resolved": "17%"}}, "failed": {"Tauc gap, between like materials": "an error in a change of 29%, against a bar of 9% and 24% for predicting no change"}}, "atoms_in_the_cell": {"Ga": 26, "Ge": 41, "Se": 36}, "density_g_per_cm3": 5.099, "youngs_modulus_gpa": 64.003, "mean_coordination": 3.553, "mean_bond_length_angstrom": 2.472, "formation_energy_ev_per_atom": -0.222, "static_dielectric_constant": 16.652, "refractive_index": 3.667, "tauc_gap_ev": 0.93, "bulk_modulus_gpa": 43.365, "shear_modulus_gpa": 25.519, "electronic_dielectric_constant": 11.923, "hse06_gap_between_levels_at_gamma_ev": 1.014, "failures": [], "structure_from_the_learned_potential": {"cubic_cell_side_angstrom": 13.618, "positions_angstrom": {"Ga": [[11.752, 10.676, 3.555], [9.896, 5.824, 8.586], [3.228, 3.945, 10.056], [12.195, 2.091, 9.121], [7.556, 10.143, 10.528], [3.42, 1.125, 3.45], [8.409, 1.936, 8.361], [10.738, 6.524, 0.527], [1.394, 3.643, 13.153], [1.069, 7.11, 12.209], [8.599, 9.844, 0.769], [5.49, 0.752, 6.494], [4.451, 9.912, 6.102], [3.768, 7.986, 9.559], [8.226, 11.014, 6.354], [9.714, 3.062, 12.108], [12.29, 0.42, 0.177], [2.48, 6.006, 6.356], [8.446, 4.198, 5.14], [8.158, 13.532, 12.132], [13.045, 8.191, 8.267], [3.528, 7.545, 2.701], [10.728, 3.351, 2.152], [7.379, 8.371, 3.865], [1.926, 11.426, 2.832], [11.155, 8.524, 11.022]], "Ge": [[2.648, 11.197, 12.565], [4.272, 11.46, 8.139], [4.531, 1.378, 12.587], [0.827, 1.475, 0.413], [12.902, 0.843, 4.021], [11.217, 1.004, 2.276], [8.641, 7.589, 13.46], [4.523, 5.767, 13.007], [1.17, 1.88, 2.836], [10.35, 10.011, 5.458], [9.368, 13.118, 1.959], [1.515, 1.919, 6.691], [13.612, 12.144, 4.228], [3.084, 9.542, 4.038], [6.331, 7.102, 0.395], [8.476, 11.559, 8.753], [0.302, 11.138, 6.468], [12.188, 10.823, 11.033], [2.722, 13.576, 13.48], [1.024, 11.009, 10.58], [6.903, 1.496, 13.521], [5.456, 0.051, 8.83], [8.44, 0.43, 4.065], [11.347, 6.951, 2.97], [3.888, 1.487, 10.145], [0.978, 9.024, 5.193], [2.949, 7.438, 0.245], [10.606, 10.987, 1.458], [9.677, 7.77, 4.655], [5.639, 3.264, 6.826], [9.12, 1.997, 5.932], [1.811, 11.897, 8.409], [11.586, 1.765, 5.953], [12.299, 11.635, 13.425], [11.881, 10.152, 7.384], [7.751, 0.023, 9.681], [10.918, 11.655, 9.074], [0.836, 4.303, 3.006], [7.12, 1.956, 2.464], [8.731, 8.126, 11.11], [1.792, 0.725, 8.984]], "Se": [[11.87, 0.074, 7.806], [10.166, 3.398, 9.626], [7.928, 6.513, 9.573], [6.614, 3.463, 8.965], [0.265, 6.933, 6.339], [3.314, 0.134, 5.665], [11.337, 4.227, 13.51], [7.406, 11.312, 12.683], [1.363, 8.509, 10.047], [3.835, 3.516, 13.599], [5.888, 6.654, 2.755], [4.874, 8.915, 13.332], [7.154, 10.344, 2.614], [6.749, 9.062, 6.171], [4.091, 7.523, 7.232], [2.769, 5.454, 4.013], [0.743, 5.462, 0.978], [12.45, 7.916, 13.023], [10.516, 0.77, 12.006], [6.368, 5.225, 5.74], [3.079, 3.902, 7.471], [5.097, 2.813, 3.376], [10.088, 5.821, 6.139], [3.784, 12.822, 1.968], [13.206, 8.563, 3.121], [4.948, 10.025, 10.058], [6.715, 12.694, 5.122], [0.879, 10.652, 0.606], [0.188, 1.351, 10.659], [11.948, 6.564, 9.635], [8.455, 4.179, 2.624], [1.048, 4.82, 11.045], [12.785, 3.486, 7.232], [7.489, 3.621, 12.566], [12.147, 4.726, 3.801], [4.695, 5.928, 10.56]]}}, "structure_relaxed_by_dft": {"cubic_cell_side_angstrom": 13.547, "positions_angstrom": {"Ga": [[11.718, 10.558, 3.522], [9.823, 5.822, 8.486], [3.224, 3.893, 10.008], [12.118, 2.101, 9.126], [7.436, 10.112, 10.498], [3.402, 1.113, 3.432], [8.375, 1.981, 8.406], [10.725, 6.475, 0.551], [1.363, 3.635, 13.117], [1.032, 7.081, 12.131], [8.556, 9.678, 0.722], [5.46, 0.739, 6.472], [4.507, 9.957, 6.031], [3.77, 7.931, 9.532], [8.185, 10.974, 6.303], [9.664, 3.078, 12.086], [12.191, 0.396, 0.18], [2.508, 5.979, 6.325], [8.385, 4.151, 5.119], [8.101, 13.476, 12.085], [12.977, 8.125, 8.257], [3.496, 7.52, 2.684], [10.682, 3.323, 2.137], [7.336, 8.291, 3.834], [1.907, 11.396, 2.79], [11.084, 8.519, 10.939]], "Ge": [[2.671, 11.102, 12.487], [4.269, 11.431, 8.072], [4.52, 1.368, 12.518], [0.809, 1.445, 0.426], [12.695, 0.815, 3.966], [10.98, 0.953, 2.22], [8.59, 7.407, 13.329], [4.425, 5.752, 12.916], [1.126, 1.86, 2.873], [10.317, 9.961, 5.437], [9.104, 12.891, 1.874], [1.502, 1.932, 6.536], [13.539, 12.091, 4.194], [3.095, 9.529, 4.008], [6.276, 7.002, 0.375], [8.408, 11.468, 8.709], [0.355, 11.076, 6.426], [12.156, 10.788, 10.979], [2.7, 13.5, 13.369], [1.055, 10.977, 10.522], [6.883, 1.518, 13.482], [5.442, 0.04, 8.796], [8.448, 0.371, 4.029], [11.322, 6.921, 2.975], [3.85, 1.418, 10.067], [1.021, 8.956, 5.197], [2.897, 7.473, 0.249], [10.538, 10.837, 1.453], [9.631, 7.71, 4.641], [5.632, 3.267, 6.823], [9.017, 1.942, 5.949], [1.811, 11.848, 8.337], [11.49, 1.756, 5.955], [12.21, 11.548, 13.375], [11.868, 10.106, 7.351], [7.732, 0.037, 9.645], [10.841, 11.546, 9.05], [0.84, 4.286, 2.985], [7.169, 1.952, 2.471], [8.662, 8.114, 11.014], [1.758, 0.735, 8.837]], "Se": [[11.756, 0.077, 7.835], [10.102, 3.465, 9.624], [7.873, 6.818, 9.191], [6.527, 3.465, 9.003], [0.271, 6.859, 6.323], [3.278, 0.087, 5.638], [11.358, 4.185, 13.435], [7.342, 11.255, 12.666], [1.36, 8.47, 10.007], [3.811, 3.516, 0.024], [5.837, 6.583, 2.747], [4.899, 8.876, 13.273], [7.175, 10.286, 2.608], [6.743, 8.99, 6.155], [4.058, 7.55, 7.185], [2.796, 5.41, 3.981], [0.737, 5.498, 0.991], [12.381, 7.915, 12.962], [10.458, 0.791, 11.925], [6.376, 5.268, 5.802], [3.096, 3.863, 7.408], [5.104, 2.776, 3.387], [10.096, 5.726, 6.077], [3.784, 12.76, 1.921], [13.229, 8.476, 3.12], [4.887, 10.019, 10.022], [6.639, 12.605, 5.092], [0.874, 10.579, 0.598], [0.255, 1.374, 10.61], [11.846, 6.514, 9.614], [8.436, 4.229, 2.618], [1.032, 4.798, 10.987], [12.746, 3.452, 7.199], [7.45, 3.68, 12.566], [12.113, 4.669, 3.799], [4.715, 5.869, 10.492]]}}, "run_times": ["melt and quench on a learned NEP in LAMMPS, and an anneal on PET-MAD-S 1.6, 6 runs (97 to 103 atoms): 1,288 to 1,417 s each on 4 vCPUs (AMD EPYC).", "r²SCAN+rVV10 relaxation in VASP, 6 runs (97 to 103 atoms): 234 to 1,193 s each on 16 vCPUs (AMD EPYC).", "r²SCAN response to a field in VASP, 4 runs (97 to 103 atoms): 1,047 to 2,219 s each on 16 vCPUs (AMD EPYC, Intel Xeon).", "r²SCAN+rVV10 force constants in VASP, 4 runs (97 to 103 atoms): 448 to 628 s each on 16 vCPUs (AMD EPYC, Intel Xeon).", "r²SCAN+rVV10 elastic constants in VASP, 6 runs (97 to 103 atoms): 528 to 1,800 s each on 16 vCPUs (AMD EPYC, Intel Xeon).", "HSE06 levels in VASP, 4 runs (97 to 103 atoms): 138 to 219 s each on 16 vCPUs (AMD EPYC, Intel Xeon).", "r²SCAN optical spectrum in VASP, 4 runs (97 to 103 atoms): 308 to 849 s each on 16 vCPUs (AMD EPYC, Intel Xeon)."]}